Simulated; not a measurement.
{"formula": "HfZr6Ti2", "space_group": "P6/mmm", "property": "orbital make-up of the electronic states", "method": {"name": "r²SCAN, with Löwdin's projections of the states", "program": "our DFT code", "known_error": "In our tests on 61 crystals, our DFT code and VASP agreed within 0.05 eV on a centre and 1 point on a share nine times in ten, but another choice of orbitals often changes a share by 10 to 60% of itself, and typically moves a centre by 0.1 eV, or by 0.3 for an early metal's d and 0.7 for a metal's p."}, "notes": ["Our DFT code projects the states on free atoms' orbitals, made orthogonal by Löwdin's method, and our own script averages over energy, so counts and shares are approximate.", "A shell's centre is the mean energy of the middle 80% of its filled states, over all its element's atoms, and its marks are the means around their 10% and 90% points. Its count includes its share of the bonds, so a formally empty shell has one too.", "Energies are from the Fermi level, and states are counted down to −17 eV. A shell may have gaps between its marks, so its centre is a mean and needn't be a level. Weight in a distant band can pull a mark far out, and the centre too.", "Densities of states are of both spins, and are converged to about 5%, except beside narrow peaks and in dips. Those at the Fermi level are averaged over about 0.1 eV, so beside a steep edge they take in its tail.", "The rest of the states lies in shells that aren't named, such as most elements' outer s, or in no orbital, as between the atoms. Most metals' empty p shells aren't projected on, so their neighbours' counts and shares take in part of that weight.", "These states are calculated without spin–orbit coupling, which would split Hf 5d."], "values": {"filled_shells": {"Hf 5d": {"electrons_per_atom": 2.8, "centre_eV": -1.75, "lower_mark_eV": -2.9, "upper_mark_eV": -0.6}, "Zr 4d": {"electrons_per_atom": 3.3, "centre_eV": -1.57, "lower_mark_eV": -3.0, "upper_mark_eV": -0.6}, "Ti 3d": {"electrons_per_atom": 2.6, "centre_eV": -1.34, "lower_mark_eV": -2.5, "upper_mark_eV": -0.4}}, "states_at_the_fermi_level_per_eV_per_atom": 0.89, "mean_states_per_eV_per_atom_in_ranges_from_the_fermi_level": {"−1.5 to 0 eV": 1.14, "−0.3 to 0 eV": 0.55, "0 to 0.3 eV": 1.4, "0 to 1.5 eV": 1.52}, "shares_at_the_fermi_level_percent": {"Zr 4d": 41, "Ti 3d": 37, "Hf 5d": 11, "the rest": 11}, "states_at_the_fermi_level_per_eV_per_atom_of_its_element": {"Hf 5d": 0.85, "Zr 4d": 0.55, "Ti 3d": 1.5}}, "structure": {"cell": {"a": 8.537, "c": 3.056}, "sites": [["Hf", "1a", 0, 0, 0], ["Zr", "6k", 0.3367, 0, 0.5], ["Ti", "2c", "1/3", "2/3", 0]], "relaxed_in": "r²SCAN", "starting_structure": "a calculated one from the Alexandria database"}, "ground_state": {"method": "r²SCAN", "program": "our DFT code", "energy_above_hull_meV_per_atom": 52, "magnetic_order": "none"}, "notes_on_the_results": {"notes": ["Within 1.5 eV of the Fermi level the density of states, per eV and atom and averaged over about 0.1 eV, is highest (2.12) at +1.30 eV. Within 1.5 eV of the Fermi level it is lowest (0.49) at −0.25 eV."]}, "run_times": {"this_property": ["Our DFT code, r²SCAN single point with density of states (9 atoms, 300 k-points, 1,701-point k-mesh for the density of states): 16 s on 16 vCPUs (AMD EPYC)."]}}